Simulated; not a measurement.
{"formula": "CaP15", "space_group": "P-1", "property": "band gap", "method": {"name": "HSE06, without phonons or spin–orbit coupling", "program": "dft", "known_error": "In our tests HSE06 closed several narrow gaps, of up to 0.3 eV, and an optical one of 0.75 eV. A zero can also be false where the real crystal has a lower symmetry."}, "values": {"band_gap_eV": 0.0}, "structure": {"cell": {"a": 6.789, "b": 9.123, "c": 11.32, "alpha": 93.41, "beta": 101.02, "gamma": 106.61}, "sites": [["Ca", "2i", 0.1983, 0.2183, 0.4878], ["P", "2i", 0.027, 0.8954, 0.1589], ["P", "2i", 0.0038, 0.3452, 0.9064], ["P", "2i", 0.0544, 0.4482, 0.3406], ["P", "2i", 0.0801, 0.7561, 0.7945], ["P", "2i", 0.1246, 0.9094, 0.3555], ["P", "2i", 0.2429, 0.5918, 0.2295], ["P", "2i", 0.2538, 0.4815, 0.6654], ["P", "2i", 0.2584, 0.8595, 0.6633], ["P", "2i", 0.3177, 0.9854, 0.0913], ["P", "2i", 0.3089, 0.4556, 0.8646], ["P", "2i", 0.3375, 0.6906, 0.9369], ["P", "2i", 0.3761, 0.2333, 0.1337], ["P", "2i", 0.3808, 0.8082, 0.3568], ["P", "2i", 0.4379, 0.0797, 0.7733], ["P", "2i", 0.4815, 0.705, 0.6658]], "relaxed_in": "r²SCAN+rVV10", "starting_structure": "a guess, made by putting other elements into another crystal's structure, and relaxing or resizing it with learned potentials"}, "ground_state": {"method": "r²SCAN+rVV10", "program": "dft", "energy_above_hull_meV_per_atom": 39, "band_gap_eV": 0.0, "magnetic_order": "none"}, "notes_on_the_results": {"notes": ["The remaining notes are on the crystal's structure and ground state.", "The ground state's Fermi level lies about 0.7 eV above a gap of about 0.7 eV, with 2 electrons between them for every 32 atoms."]}, "run_times": {"this_property": ["HSE06 single point with band energies (32 atoms, 18 k-points, bands at 9 k-points): 6.7 min on 32 vCPUs (AMD EPYC)."]}}